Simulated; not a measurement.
{"formula": "MgRhPt6", "space_group": "P4/mmm", "property": "a calculation that gave no result", "of": {"calculation": "magnetocrystalline anisotropy", "settings": {"functional": "r2SCAN", "self-consistent": false}}, "method": {"name": "magnetocrystalline anisotropy, for the crystal as relaxed in r²SCAN", "program": "dft"}, "notes": ["The remaining notes are on the crystal's structure and ground state.", "The magnetic orders were compared without spin–orbit coupling, which is strong on Rh, and can change which is lowest.", "r²SCAN can give a metal moments that are too large, or that the real one lacks, and can choose the wrong order."], "structure": {"cell": {"a": 5.533, "c": 3.948}, "sites": [["Mg", "1a", 0, 0, 0], ["Rh", "1c", 0.5, 0.5, 0], ["Pt", "2f", 0, 0.5, 0], ["Pt", "4k", 0.2515, 0.2515, 0.5]], "relaxed_in": "r²SCAN", "starting_structure": "a calculated one from the Alexandria database"}, "ground_state": {"method": "r²SCAN", "program": "dft", "energy_above_hull_meV_per_atom": 32, "magnetic_order": "ferromagnetic"}, "notes_on_the_results": {"notes": ["The anisotropy is not settled, since the finest k-mesh gives K = 1.22 MJ/m³, but only to within about 0.43. Spin–orbit coupling is added to the collinear state by second variation. In r²SCAN the spin moments within atomic spheres are Rh 1.02, Pt1 0.24, Pt2 0.24 μB. The net spin moment gives μ₀M = 0.23 T. The finest k-mesh has 11,664 points, with 76 empty bands and a smearing of 0.1 eV."]}, "run_times": {"this_calculation": ["r²SCAN single point with force-theorem magnetic anisotropy (8 atoms, 432 k-points, spin-polarised): 1.8 min on 4 vCPUs (Intel Xeon).", "r²SCAN single point with force-theorem magnetic anisotropy, 2 runs (8 atoms, 432 k-points, spin-polarised): 53 s (3,456-point k-mesh for the non-self-consistent bands) and 2.8 min (11,664-point k-mesh for the non-self-consistent bands) on 16 vCPUs (AMD EPYC).", "pymatgen, Ewald sums of magnetic dipoles: 1 s on 4 vCPUs (AMD EPYC).", "Together these used 65 vCPU-minutes."]}}